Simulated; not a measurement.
{"formula": "HgCdTe2", "space_group": "P3m1", "property": "Seebeck coefficient against doping and temperature", "of": {"carriers": "electrons"}, "method": {"name": "Boltzmann equation at a constant relaxation time, on HSE06's bands with spin–orbit coupling, as our own script fitted them to its levels and r²SCAN's", "program": "The DFT code and BoltzTraP2 26.3.1", "known_error": "In our tests on five undoped semimetals at 300 K, it had the wrong sign in two, and missed the measured coefficients by 8 to 79 μV/K, while it gave another, Fe₂VAl, a false gap of about 1 eV. In later tests with the DFT code on ScAs and WSi₂, whose bands overlap by over 1 eV, it had the right signs, and missed their small coefficients by up to 7 μV/K. In our tests on 16 doped crystals with gaps under 1 eV in r²SCAN, it missed 66 measured coefficients by 20 μV/K in the median, and nine in ten by under 70."}, "notes": ["BoltzTraP2 interpolated the bands from 86 k-points that symmetry leaves distinct, and misses further points near the edges by about 3 meV.", "The undoped values hang on the gap, and the coefficient above all on the assumption that electrons and holes have the same relaxation time. At 300 K they hold only for a perfect crystal, since a real one's defects can outnumber so few carriers.", "Each mass is that of one parabolic band with as many electrons and the same conductivity or Seebeck coefficient. Those are of the electrons alone, and count the undoped crystal's own among them.", "The values without an axis are for grains of all orientations side by side.", "While one sign of carrier conducts, the coefficient depends on how the relaxation time changes with energy, and not on its length. The second set of values has scattering in proportion to the density of states, which in doped crystals missed measurements by more, nearly always falling short, and sometimes had the wrong sign.", "The highest power factor is sought among the dopings of 10¹⁷ to 10²¹ per cm³ that give the coefficient the carriers' own sign, and leave the Fermi level within 0.5 eV of the gap.", "Doping only moves the Fermi level in the static crystal's bands, which is crude at 10²¹ per cm³. Phonon drag and polarons are left out, and whether the crystal can be so doped or so heated isn't calculated.", "The remaining notes are on the crystal's structure and ground state.", "With spin–orbit coupling a gap in r²SCAN+rVV10 is usually too narrow, so it needn't be nearer the real one than the gap without."], "caution": "Some of these results are doubtful; see the notes after them.", "values": {"net_doping_per_cm3": [1e+18, 1e+19, 1e+20, 1e+21], "seebeck_coefficient_microvolt_per_K": {"300 K": [-119, -40, null, null], "600 K": [-199, -79, null, null], "900 K": [-188, -117, null, null]}, "seebeck_coefficient_with_scattering_by_density_of_states_microvolt_per_K": {"300 K": [-69, -5, null, null], "600 K": [-132, -17, null, null], "900 K": [-145, -38, null, null]}, "seebeck_coefficient_by_axis_microvolt_per_K": {"a": {"300 K": [-120, -40, null, null], "600 K": [-199, -79, null, null], "900 K": [-187, -117, null, null]}, "c": {"300 K": [-118, -40, null, null], "600 K": [-198, -79, null, null], "900 K": [-190, -115, null, null]}}, "conductivity_over_relaxation_time_1e18_per_ohm_m_s": {"300 K": [0.52, 3.2, null, null], "600 K": [0.45, 3.1, null, null], "900 K": [0.63, 2.9, null, null]}, "conductivity_over_relaxation_time_by_axis_1e18_per_ohm_m_s": {"a": {"300 K": [0.53, 3.3, null, null], "600 K": [0.47, 3.2, null, null], "900 K": [0.66, 3.0, null, null]}, "c": {"300 K": [0.48, 3.0, null, null], "600 K": [0.42, 2.8, null, null], "900 K": [0.58, 2.6, null, null]}}, "undoped_seebeck_coefficient_microvolt_per_K": {"300 K": -475, "600 K": -247, "900 K": -171}, "undoped_seebeck_coefficient_with_scattering_by_density_of_states_microvolt_per_K": {"300 K": -567, "600 K": -270, "900 K": -176}, "undoped_seebeck_coefficient_by_axis_microvolt_per_K": {"a": {"300 K": -453, "600 K": -242, "900 K": -169}, "c": {"300 K": -525, "600 K": -258, "900 K": -177}}, "undoped_conductivity_over_relaxation_time_1e18_per_ohm_m_s": {"300 K": 0.0012, "600 K": 0.091, "900 K": 0.45}, "undoped_conductivity_over_relaxation_time_by_axis_1e18_per_ohm_m_s": {"a": {"300 K": 0.0012, "600 K": 0.094, "900 K": 0.47}, "c": {"300 K": 0.0011, "600 K": 0.083, "900 K": 0.41}}, "undoped_carriers_of_each_sign_per_cm3": {"300 K": 1800000000000000.0, "600 K": 1.7e+17, "900 K": 1.1e+18}, "fermi_level_above_the_conduction_band_bottom_eV": {"300 K": [0.07, 0.27, null, null], "600 K": [0.03, 0.26, null, null], "900 K": [0.02, 0.23, null, null]}, "conductivity_mass_in_electron_masses": {"300 K": [0.055, 0.088, null, null], "600 K": [0.064, 0.092, null, null], "900 K": [0.077, 0.099, null, null]}, "seebeck_mass_in_electron_masses": {"300 K": [0.045, 0.061, null, null], "600 K": [0.049, 0.064, null, null], "900 K": [0.056, 0.068, null, null]}, "highest_power_factor_over_relaxation_time_1e10_W_per_m_K2_s": {"300 K": 0.74, "600 K": 2.0, "900 K": 3.9}, "doping_at_that_power_factor_per_cm3": {"300 K": 7e+17, "600 K": 3e+18, "900 K": 1e+19}, "seebeck_coefficient_at_that_power_factor_microvolt_per_K": {"300 K": -138, "600 K": -129, "900 K": -104}, "gap_of_these_bands_eV": 0.34}, "structure": {"cell": {"a": 4.606, "c": 7.556}, "sites": [["Hg", "1a", 0, 0, 0], ["Cd", "1b", "1/3", "2/3", 0.4985], ["Te", "1a", 0, 0, 0.3747], ["Te", "1b", "1/3", "2/3", 0.8731]], "relaxed_in": "r²SCAN+rVV10", "starting_structure": "a calculated one from the Open Quantum Materials Database"}, "ground_state": {"method": "r²SCAN+rVV10", "program": "dft", "energy_above_hull_meV_per_atom": 9, "magnetic_order": "none"}, "notes_on_the_results": {"notes": ["The bands are r²SCAN's, corrected by a fit to HSE06's own levels at 45 k-points. Near the edges the fit misses a point that is left out of it by about 3 meV, on average.", "The bands have a gap of 0.34 eV, against a gap of 0.03 eV in r²SCAN with spin–orbit coupling.", "Within 0.3 eV of their bottom, the conduction bands have minima at Γ (one valley).", "The undoped crystal's own electrons and holes change the coefficient by 10 μV/K or more up to 10¹⁸ per cm³ at 900 K, and the second set's often at heavier doping and lower temperature too. Those values hang on the gap, and on giving electrons and holes the same relaxation time.", "A null Seebeck coefficient at one doping is where the Fermi level would lie over 0.5 eV beyond the gap, which wasn't calculated.", "The remaining notes are on the crystal's structure and ground state.", "In r²SCAN+rVV10, a gap as narrow as this crystal's is often half the real one, or less."]}, "run_times": {"this_property": ["r²SCAN single point, 2 runs (4 atoms): 4 s (75 k-points) and 8 s (320 k-points) on 4 vCPUs (AMD EPYC).", "r²SCAN single point with band energies, 3 runs (4 atoms, 196 k-points): from 7 s (bands at 7 k-points) to 11 s (bands at 117 k-points) on 4 vCPUs (AMD EPYC), summing to 25 s.", "r²SCAN+SOC single point with band energies, 2 runs (4 atoms, 196 k-points): 15 s (bands at 40 k-points) and 15 s (bands at 43 k-points) on 16 vCPUs (AMD EPYC).", "r²SCAN+SOC single point with band energies, 3 runs (4 atoms, 196 k-points): from 24 s to 49 s (both of those: bands at 9 k-points) on 4 vCPUs, summing to 1.7 min.", "Gaussian-process model of a hybrid's correction to the bands, 3 runs: 1 to 2 s each on 4 vCPUs, summing to 4 s.", "HSE06+SOC single point with band energies, 2 runs (4 atoms, 48 k-points, light settings): 91 s (bands at 16 k-points) and 2.6 min (bands at 20 k-points) on 16 vCPUs (AMD EPYC).", "BoltzTraP2, band interpolation and Boltzmann transport (4 atoms, 10 bands, 86 irreducible k-points): 15 s on 4 vCPUs (Intel Xeon).", "BoltzTraP2, band interpolation and search for valleys (4 atoms, 10 bands, 86 irreducible k-points): 11 s on 4 vCPUs (Intel Xeon).", "Together these used 85 vCPU-minutes."]}}